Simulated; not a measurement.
{"formula": "Ba3CrN3", "space_group": "P6_3/m", "property": "shifts of the vibrations at Γ with pressure", "method": {"name": "harmonic modes at Γ, from force constants by perturbation theory in r²SCAN, in cells with 2% less and more volume, with the shape and atoms relaxed", "program": "The DFT code, with our own scripts for the modes and their slopes", "known_error": "In our only test on a metal, Sb, the slope was nearly twice the measured one, while in 14 insulators without moments, half of 62 measured slopes, all under 10 cm⁻¹ per GPa, were met within 0.4."}, "notes": ["A Grüneisen parameter is −d ln ν/d ln V, and a slope is that times the frequency over the bulk modulus, both at zero pressure and 0 K.", "In our tests, two codes' Grüneisen parameters differed by up to 0.15 for lines above 170 cm⁻¹, and mostly by up to 0.4 for those from 90 to 150, and none under 90 was compared. For a line near 90 cm⁻¹ that pressure softens fast, they were −5.9 and −4.4.", "In our tests on 20 non-magnetic metals in r²SCAN, 1.5 times the k-points along each axis changed the highest line's Grüneisen parameter by 3% or less in 18, and by 10 and 14% in the other two.", "The k-points can move a metal's low modes far: in our tests a denser mesh raised one by half in one metal, and made a large imaginary one real in another."], "caution": "Some of these results are doubtful; see the notes after them.", "structure": {"cell": {"a": 8.345, "c": 5.44}, "sites": [["Ba", "6h", 0.3616, 0.0794, 0.25], ["Cr", "2c", "1/3", "2/3", 0.25], ["N", "6h", 0.1354, 0.6801, 0.25]], "relaxed_in": "r²SCAN", "starting_structure": "a calculated one from the Materials Project"}, "values": {"highest_mode_slope_cm-1_per_GPa": 2.3, "highest_mode_gruneisen_parameter": 0.08, "least_gruneisen_parameter_of_modes_from_50_cm-1": -0.05, "modes": [{"frequency_cm-1": 68, "symmetry": "Bu", "allowed_in": "neither Raman nor infrared", "gruneisen_parameter": 1.6, "slope_cm-1_per_GPa": 4.0, "kinetic_energy_and_motion": "Ba 99%"}, {"frequency_cm-1": 76, "symmetry": "E2g", "allowed_in": "Raman", "gruneisen_parameter": 0.4, "slope_cm-1_per_GPa": 1.2, "kinetic_energy_and_motion": "Ba 99%"}, {"frequency_cm-1": 84, "symmetry": "E1g", "allowed_in": "Raman", "gruneisen_parameter": 0.0, "slope_cm-1_per_GPa": 0.0, "kinetic_energy_and_motion": "Ba 97%"}, {"frequency_cm-1": 87, "symmetry": "Ag", "allowed_in": "Raman", "gruneisen_parameter": 0.3, "slope_cm-1_per_GPa": 0.9, "kinetic_energy_and_motion": "Ba 100%"}, {"frequency_cm-1": 87, "symmetry": "E2u", "allowed_in": "neither Raman nor infrared", "gruneisen_parameter": 0.9, "slope_cm-1_per_GPa": 2.8, "kinetic_energy_and_motion": "Ba 94%"}, {"frequency_cm-1": 95, "symmetry": "Bg", "allowed_in": "neither Raman nor infrared", "gruneisen_parameter": 0.1, "slope_cm-1_per_GPa": 0.3, "kinetic_energy_and_motion": "Ba 83%"}, {"frequency_cm-1": 97, "symmetry": "E1u", "allowed_in": "infrared", "gruneisen_parameter": 1.0, "slope_cm-1_per_GPa": 3.6, "kinetic_energy_and_motion": "Ba 98%"}, {"frequency_cm-1": 101, "symmetry": "E2g", "allowed_in": "Raman", "gruneisen_parameter": 0.1, "slope_cm-1_per_GPa": 0.6, "kinetic_energy_and_motion": "Ba 87%"}, {"frequency_cm-1": 111, "symmetry": "Ag", "allowed_in": "Raman", "gruneisen_parameter": 1.1, "slope_cm-1_per_GPa": 4.5, "kinetic_energy_and_motion": "Ba 100%"}, {"frequency_cm-1": 121, "symmetry": "Bu", "allowed_in": "neither Raman nor infrared", "gruneisen_parameter": 0.4, "slope_cm-1_per_GPa": 1.7, "kinetic_energy_and_motion": "Ba 100%"}, {"frequency_cm-1": 164, "symmetry": "E1u", "allowed_in": "infrared", "gruneisen_parameter": 0.7, "slope_cm-1_per_GPa": 4.1, "kinetic_energy_and_motion": "Cr 43%, N 37%, Ba 20%; shifts CrN₃ groups"}, {"frequency_cm-1": 168, "symmetry": "E2g", "allowed_in": "Raman", "gruneisen_parameter": 0.6, "slope_cm-1_per_GPa": 3.6, "kinetic_energy_and_motion": "Cr 48%, N 39%; shifts CrN₃ groups"}, {"frequency_cm-1": 170, "symmetry": "Bg", "allowed_in": "neither Raman nor infrared", "gruneisen_parameter": 1.05, "slope_cm-1_per_GPa": 6.4, "kinetic_energy_and_motion": "Cr 62%, N 21%, Ba 17%; shifts CrN₃ groups"}, {"frequency_cm-1": 172, "symmetry": "Au", "allowed_in": "infrared", "gruneisen_parameter": 0.76, "slope_cm-1_per_GPa": 4.7, "kinetic_energy_and_motion": "Cr 60%, N 22%, Ba 18%; shifts CrN₃ groups"}, {"frequency_cm-1": 200, "symmetry": "Bu", "allowed_in": "neither Raman nor infrared", "gruneisen_parameter": 0.82, "slope_cm-1_per_GPa": 5.9, "kinetic_energy_and_motion": "N 99%; turns CrN₃ groups"}, {"frequency_cm-1": 217, "symmetry": "E2u", "allowed_in": "neither Raman nor infrared", "gruneisen_parameter": 0.14, "slope_cm-1_per_GPa": 1.1, "kinetic_energy_and_motion": "N 94%; turns CrN₃ groups"}, {"frequency_cm-1": 217, "symmetry": "Ag", "allowed_in": "Raman", "gruneisen_parameter": 1.0, "slope_cm-1_per_GPa": 7.7, "kinetic_energy_and_motion": "N 100%; turns CrN₃ groups"}, {"frequency_cm-1": 230, "symmetry": "E1g", "allowed_in": "Raman", "gruneisen_parameter": 0.43, "slope_cm-1_per_GPa": 3.5, "kinetic_energy_and_motion": "N 97%; turns CrN₃ groups"}, {"frequency_cm-1": 295, "symmetry": "Au", "allowed_in": "infrared", "gruneisen_parameter": -0.05, "slope_cm-1_per_GPa": -0.5, "kinetic_energy_and_motion": "N 69%, Cr 30%; bends CrN₃ groups"}, {"frequency_cm-1": 314, "symmetry": "Bg", "allowed_in": "neither Raman nor infrared", "gruneisen_parameter": 0.24, "slope_cm-1_per_GPa": 2.7, "kinetic_energy_and_motion": "N 76%, Cr 24%; bends CrN₃ groups"}, {"frequency_cm-1": 381, "symmetry": "E2g", "allowed_in": "Raman", "gruneisen_parameter": 0.29, "slope_cm-1_per_GPa": 3.9, "kinetic_energy_and_motion": "N 90%; bends CrN₃ groups"}, {"frequency_cm-1": 386, "symmetry": "E1u", "allowed_in": "infrared", "gruneisen_parameter": 0.21, "slope_cm-1_per_GPa": 2.9, "kinetic_energy_and_motion": "N 88%; bends CrN₃ groups"}, {"frequency_cm-1": 819, "symmetry": "Ag", "allowed_in": "Raman", "gruneisen_parameter": 0.12, "slope_cm-1_per_GPa": 3.5, "kinetic_energy_and_motion": "N 100%; stretches Cr–N symmetrically"}, {"frequency_cm-1": 821, "symmetry": "Bu", "allowed_in": "neither Raman nor infrared", "gruneisen_parameter": 0.11, "slope_cm-1_per_GPa": 3.2, "kinetic_energy_and_motion": "N 100%; stretches Cr–N symmetrically"}, {"frequency_cm-1": 836, "symmetry": "E1u", "allowed_in": "infrared", "gruneisen_parameter": 0.1, "slope_cm-1_per_GPa": 3.1, "kinetic_energy_and_motion": "N 66%, Cr 34%; stretches Cr–N antisymmetrically"}, {"frequency_cm-1": 844, "symmetry": "E2g", "allowed_in": "Raman", "gruneisen_parameter": 0.08, "slope_cm-1_per_GPa": 2.3, "kinetic_energy_and_motion": "N 66%, Cr 34%; stretches Cr–N antisymmetrically"}], "bulk_modulus_GPa": 28, "percent_change_of_axes_for_1_percent_of_volume": {"a": 0.55, "c": -0.11}}, "ground_state": {"method": "r²SCAN", "program": "dft", "energy_above_hull_meV_per_atom": 0, "magnetic_order": "none"}, "notes_on_the_results": {"notes": ["If it's really a metal, free electrons largely hide the infrared lines.", "A separate calculation of its harmonic spectrum, by frozen waves, found no imaginary mode at its own wavevectors.", "The remaining notes are on the crystal's structure and ground state.", "The ground state's bands, in r²SCAN, touch or overlap only slightly, and that functional can close a real gap."]}, "run_times": {"this_property": ["r²SCAN relaxation in a fixed cell, 7 runs (14 atoms, 324 k-points): from 9 s (1 step) to 18 s (4 steps) on 16 vCPUs (AMD EPYC), summing to 90 s.", "r²SCAN DFPT Γ-point phonons with their ground state, 3 runs (14 atoms, 324 k-points): 20 to 21 min each on 16 vCPUs (AMD EPYC), summing to 61 min.", "Together these used 17 vCPU-hours."]}}